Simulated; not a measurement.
{"formula": "NiB", "space_group": "Cmcm", "property": "dilute substitutional solute", "of": {"solute": "Si"}, "method": {"name": "r²SCAN supercell, relaxed in a fixed cell and corrected for its strain", "program": "dft", "known_error": "In pure non-magnetic metals, plain r²SCAN missed 22 measured heats of solution by 0.13 eV on average and up to 0.5, 32 changes of volume by 0.6 Å³ and up to 3.8, with transition metals' the worst, and 18 bindings with a vacancy by 0.07 eV and up to 0.2, and all three heats at saturation were 0.3 to 0.7 eV too high; no compound was checked."}, "notes": ["One atom of Si took the place of one of B or Ni in a supercell of 96 atoms that repeats every 9.4 Å, and the atoms were relaxed in the fixed cell. Each of two unlike sites was calculated."], "values": {"replaces": "B", "heat_of_solution_from_its_element_eV": 1.51, "chemical_potential_of_the_replaced_atom_for_that_heat_from_its_element_eV": 0.0, "heat_of_solution_at_saturation_eV": 2.2, "change_of_volume_Å3_per_solute_atom": 8.2}, "structure": {"cell": {"a": 2.917, "b": 7.308, "c": 2.964}, "sites": [["Ni", "4c", 0, 0.1467, 0.25], ["B", "4c", 0, 0.432, 0.25]], "relaxed_in": "r²SCAN", "starting_structure": "a measured one from the Crystallography Open Database"}, "ground_state": {"method": "r²SCAN", "program": "dft", "energy_above_hull_meV_per_atom": 2, "magnetic_order": "none"}, "notes_on_the_results": {"notes": ["Its heat of solution on B is 1.51 eV, counted from Si (space group Fd-3m). That is for the growth of the host that favours the solute most, with a chemical potential, counted from the element at 0 K, of 0.00 eV for B, in equilibrium with elemental B. The heat would be 2.28 eV on Ni, in the growth that favours each. At saturation the heat on B is 2.20 eV, with chemical potentials, counted from the elements at 0 K, of −0.69 eV for Si and 0.00 eV for B, in equilibrium with elemental B, solid Ni₄B₃ from the Materials Project and solid Ni₈Si₂B₃ (structure by analogy). That heat depends on how stable solid Ni₈Si₂B₃ really is, for which only a predicted structure was used. The higher the heat at saturation, the less dissolves.", "With the Si on B, relaxing moves the nearest atoms: 2 B by 0.16 Å outwards; 1 Ni by 0.14 Å outwards. The Si ends 0.09 Å off the site, and as nearest neighbours has 2 B at 2.00 Å and 7 Ni at 2.13 to 2.26 Å. By the cell's stress and the host's bulk modulus, each atom of Si would swell the crystal by 8.2 Å³, or 104% of a mean atom's volume. For the fixed cell's strain, 0.05 eV has been taken off its energy there. For a large misfit, larger cells changed the heats by up to 0.2 eV in our three tests, and may change them by more. This state has no moments, and no run started with one on the solute.", "On Ni the Si would change the volume by +2.8 Å³, and has 7 B at 2.09 to 2.18 Å.", "No site between the atoms was calculated. Each cell was relaxed again after the Si had been pushed 0.3 Å off its place, so that no symmetry could hold it. That gained no more than 0.02 eV. A lower form may still have been missed. Zero-point motion and the entropy of vibrations are left out."]}, "run_times": {"this_property": ["Choice of a supercell: 3 s on 16 vCPUs (AMD EPYC).", "r²SCAN single point (4 atoms, 4,608 k-points): 18 s on 16 vCPUs (AMD EPYC).", "r²SCAN single point, 6 runs: from 11 s (4 atoms, 4,608 k-points) to 2.8 min (96 atoms, 192 k-points) on 16 vCPUs (AMD EPYC), summing to 8.6 min.", "r²SCAN relaxation in a fixed cell, 6 runs (96 atoms, 3×3×3 k-mesh): from 53 s (4 steps) to 2.1 min (5 steps) on 16 vCPUs (AMD EPYC), summing to 7.8 min.", "Together these used 4.5 vCPU-hours.", "Its runs, timed or not, include those on the perfect crystal, but not any shared ones behind its elements' energies and its competing phases."]}}